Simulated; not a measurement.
{"formula": "Y3AsO6", "space_group": "Cmc2_1", "property": "surface energy and band edges", "of": {"face": "(0 1 0)", "termination": "As, with 2 O at 0.88 Å, O at 1.14 Å and 2 Y at 2.39 Å beneath it as cut"}, "method": {"name": "r²SCAN on a slab, with HSE06 for the band edges that are marked so", "program": "dft", "known_error": "In our tests on ten faces, ionisation energies were on average 0.4 eV off in HSE06 and 0.8 in r²SCAN, and up to 1.1 and 1.7 too low (MgO), and seven faces' affinities 0.3 and 0.4 eV off on average, and up to 0.9 and 1.2; the surface energy is untested."}, "notes": ["The band edges are the crystal's own, and leave out the face's states in the gap.", "The cut isn't flat, but goes round some atoms.", "The cut breaks 11.7 Y–O (2.14 to 2.48 Å) and 3.9 As–O (1.83 Å) bonds per nm², for the two new faces together.", "The slab is bare and stoichiometric. A learned potential (PET-OMat) chose its cut and starting positions, from which r²SCAN relaxed it, with its middle held. A reconstruction may have been missed.", "The remaining notes are on the crystal's structure and ground state.", "The gap in r²SCAN is typically 20 to 30% too narrow, by our tests."], "caution": "Some of these results are doubtful; see the notes after them.", "structure": {"cell": {"a": 8.775, "b": 11.015, "c": 5.864}, "sites": [["Y", "4a", 0, 0.0973, 0], ["Y", "8b", 0.1952, 0.3924, 0.0406], ["As", "4a", 0, 0.3243, 0.5922], ["O", "4a", 0, 0.279, 0.1281], ["O", "4a", 0, 0.4611, 0.7704], ["O", "8b", 0.1536, 0.2447, 0.7266], ["O", "8b", 0.1637, 0.0133, 0.2692]], "relaxed_in": "r²SCAN", "starting_structure": "a calculated one from the Alexandria database", "slab": {"atoms": 60, "thickness_A": 16.5, "surface_cell": {"a": 5.86, "b": 8.78, "gamma": 90.0}}}, "values": {"surface_energy_J_per_m2": 1.32, "ionisation_energy_eV": 4.5, "electron_affinity_eV": 1.26, "ionisation_energy_hse06_eV": 4.85, "electron_affinity_hse06_eV": 0.74, "gap_at_face_eV": 0.27, "empty_surface_states_below_conduction_bottom_eV": 2.97, "tensile_surface_stress_averaged_over_directions_N_per_m": 0.8, "outer_atoms_move_out_from_slab_middle_A": {"As": -0.22}}, "ground_state": {"method": "r²SCAN", "program": "dft", "energy_above_hull_meV_per_atom": 72, "magnetic_order": "none"}, "notes_on_the_results": {"notes": ["Relaxed in a learned potential, the crystal itself gains a little by distorting, which may have lowered this surface energy by up to 0.06 J/m²."]}, "run_times": {"this_property": ["The learned potential PET-OMat, first guess at the structure, which DFT may not use (20 atoms): 10 s on 4 vCPUs (Intel Xeon).", "The learned potential PET-OMat, screening and relaxations of candidate slabs, 5 runs (at most 128 atoms): from 1.8 min (1 face) to 12 min (13 faces) on 16 vCPUs, summing to 27 min.", "r²SCAN single point, 23 runs: from 6 s (40 atoms, 6 k-points, cell with vacuum) to 13 min (120 atoms, 32 k-points, cell with vacuum) on 16 vCPUs, summing to 68 min.", "r²SCAN single point, 6 runs: from 22 s (20 atoms, 48 k-points) to 57 s (20 atoms, 140 k-points) on 4 vCPUs (Intel Xeon), summing to 3.8 min.", "r²SCAN relaxation in a fixed cell, 6 runs (cell with vacuum): from 17 s (40 atoms, 9 k-points, 6 steps) to 4.5 min (120 atoms, 6 k-points, 10 steps) on 16 vCPUs, summing to 9.6 min.", "r²SCAN single point with band energies, 3 runs (cell with vacuum): from 1.8 min (60 atoms, 12 k-points, bands at 29 k-points) to 2.6 min (120 atoms, 6 k-points, bands at 17 k-points) on 16 vCPUs, summing to 6.4 min.", "r²SCAN single point with band energies (20 atoms, 36 k-points, bands at 1 k-point): 16 s on 4 vCPUs (Intel Xeon).", "HSE06 single point with band energies (20 atoms, 36 k-points, bands at 2 k-points): 35 s on 16 vCPUs (Intel Xeon).", "HSE06 single point, 2 runs (40 atoms, 6 k-points, cell with vacuum): 71 to 86 s each on 16 vCPUs.", "Together these used 31 vCPU-hours.", "These runs were for 7 cuts of its faces together."]}}